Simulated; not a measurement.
{"formula": "CsSrNpBr6", "space_group": "P-31c", "property": "orbital make-up of the electronic states", "method": {"name": "r²SCAN+U (U = 1 eV on Np), with Löwdin's projections of the states", "program": "dft", "known_error": "We haven't tested it with a U on an f shell, and without a U another choice of orbitals often changes a share by 10 to 60% of itself, and typically moves a centre by 0.1 eV, or by 0.3 for an early metal's d and 0.7 for a metal's p."}, "notes": ["The DFT code projects the states on free atoms' orbitals, made orthogonal by Löwdin's method, and our own script averages over energy, so counts and shares are approximate.", "A shell's centre is the mean energy of the middle 80% of its filled states, over all its element's atoms, and its marks are the means around their 10% and 90% points. Its count includes its share of the bonds, so a formally empty shell has one too.", "Energies are from the valence-band top, and states are counted down to −12 eV, or −17 for Cs 5p, Np 6d and Br 4p. A shell may have gaps between its marks, so its centre is a mean and needn't be a level. Weight in a distant band can pull a mark far out, and the centre too.", "The U lowers the filled states of the shell that it acts on and raises the empty ones, so these figures depend on its size.", "In reality the 5f states of Np are much changed by spin–orbit coupling and by correlation, which are left out, so their figures are only a rough guide.", "The shares of the highest filled and the lowest empty state are means over any states that are degenerate with them. Those within 0.3 eV can differ, since a flatter band nearby can outweigh that state.", "The rest of the states lies in shells that aren't named, such as most elements' outer s, or in no orbital, as between the atoms. Most metals' empty p shells aren't projected on, so their neighbours' counts and shares take in part of that weight.", "The empty d shell of Sr is projected on for the shares, and not for the counts.", "The empty d shell of Cs isn't projected on, so the other atoms' shares take in part of that weight.", "The d shells of Sr and Np are wide enough to take in part of the neighbours' states, so their weight in the filled states can be too high.", "These states are calculated without spin–orbit coupling, which would split Br 4p and Cs 5p.", "The remaining notes are on the crystal's structure and ground state.", "The ground state's moments on neptunium are the spins alone, without the orbital moments that spin–orbit coupling brings. The real moments on neptunium, and their order, may be quite different, or they may vanish.", "With spin–orbit coupling a gap in r²SCAN+U is usually too narrow, so it needn't be nearer the real one than the gap without.", "r²SCAN+U can choose the wrong magnetic order, or give one to a crystal that really has none."], "caution": "The crystal's structure or ground state is in some doubt; see the notes after the results.", "structure": {"cell": {"a": 7.864, "c": 15.332}, "sites": [["Cs", "2b", 0, 0, 0], ["Sr", "2c", "1/3", "2/3", 0.25], ["Np", "2d", "2/3", "1/3", 0.25], ["Br", "12i", 0.0124, 0.3798, 0.6416]], "relaxed_in": "r²SCAN+U (U = 1 eV on Np)", "starting_structure": "a calculated one from the Alexandria database"}, "values": {"filled_shells": {"Cs 5p": {"electrons_per_atom": 6.0, "centre_eV": -7.72, "lower_mark_eV": -7.7, "upper_mark_eV": -7.7}, "Np 6d": {"electrons_per_atom": 1.7, "centre_eV": null, "lower_mark_eV": null, "upper_mark_eV": -2.3}, "Np 5f": {"electrons_per_atom": 4.2, "centre_eV": -0.3, "lower_mark_eV": -1.9, "upper_mark_eV": 0.0}, "Br 4p": {"electrons_per_atom": 5.6, "centre_eV": -2.27, "lower_mark_eV": -3.0, "upper_mark_eV": -1.7}}, "shares_within_0.3_eV_of_the_valence_band_top_percent": {"Np 5f": 88, "Br 4p": 11, "the rest": 1}, "shares_within_0.3_eV_of_the_conduction_band_bottom_percent": {"Np 5f": 96, "Br 4p": 2, "the rest": 1}, "shares_of_the_highest_filled_state_percent": {"Np 5f": 78, "Br 4p": 20, "the rest": 1}, "shares_of_the_lowest_empty_state_percent": {"Np 5f": 97, "Br 4p": 1, "Sr 4d": 1, "the rest": 1}, "other_spins_edge_below_the_valence_band_top_eV": 1.6, "other_spins_edge_above_the_conduction_band_bottom_eV": 0.85, "top_and_bottom_have_opposite_spins": false}, "ground_state": {"method": "r²SCAN+U", "program": "dft", "energy_above_hull_meV_per_atom": 32, "magnetic_order": "ferromagnetic", "kind_of_order_is_decided_in_this_method": false}, "notes_on_the_results": {"notes": ["Part of Np 6d lies far down, among the s bands, which pull its lower mark down to −14.4 eV, and can pull its centre too, which comes out at −4.23 eV, so neither is given as a value.", "The highest energy at which Cs 5p holds most of the states is −7.69 eV, and the next band begins 4.20 eV above that.", "The remaining notes are on the crystal's structure and ground state.", "The magnetic order is undecided, since the lowest states are too close to rank with confidence. The spins lie 7.9 Å or more apart and hardly couple, so they would be paramagnetic at all but the lowest temperatures.", "The electrons with a U may settle in several states, and this is the lowest that a search found in this cell."]}, "run_times": {"this_property": ["r²SCAN+U single point with density of states, 2 runs (18 atoms, 48 k-points, 256-point k-mesh for the density of states, spin-polarised): 67 s to 2.6 min each on 16 vCPUs (Intel Xeon).", "Of these, the runs added for the analysis of the shells (methods run: r²SCAN+U) used 18 vCPU-minutes.", "Of these, the runs added for the analysis of the band edges (methods run: r²SCAN+U) used 42 vCPU-minutes.", "A calculation may also rest on runs that weren't added for it."]}}